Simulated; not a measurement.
{"formula": "CeRu2Si2", "space_group": "I4/mmm", "property": "electric field gradients and quadrupole couplings", "method": {"name": "r²SCAN", "program": "dft", "known_error": "In our tests on 74 crystals, none a known magnet or with a U, 83 quadrupole couplings lay typically 10% from the measured ones, but small ones can be far off, and in four salts with nearly degenerate d orbitals Fe's Mössbauer splittings were mostly 1.6 to 3 times too large."}, "notes": ["The gradients are for atoms at rest. Vzz is the tensor's principal value of largest size. A coupling is the size of eQVzz/h, for the isotope's tabulated quadrupole moment Q (Stone, IAEA, INDC(NDS)-0833, 2021).", "Spin–orbit coupling is left out, which can move the gradients at and beside Ce. In our tests it moved some heavy elements' by next to nothing, and Bi's in Bi₂Se₃ by over half.", "The gradients are those of the magnetic state, whose order, uneven filling of the orbitals or slight distortion can give a site a gradient or an asymmetry that the structure's symmetry forbids. Where it makes a site's atoms differ, the largest is given. An NQR line leaves out the hyperfine field of that order, which would split it.", "The remaining notes are on the crystal's structure and ground state.", "r²SCAN leaves the 4f electron of trivalent Ce at the Fermi level, which can make an insulator a metal. A partly filled 4f shell has several states in r²SCAN, and a calculation can end in one that is up to 0.1 eV per atom above the lowest.", "r²SCAN can give a metal moments that are too large, or that the real one lacks, and can choose the wrong order."], "caution": "Some of these results are doubtful; see the notes after them.", "structure": {"cell": {"a": 4.201, "c": 9.72}, "sites": [["Ce", "2a", 0, 0, 0], ["Ru", "4d", 0, 0.5, 0.25], ["Si", "4e", 0, 0, 0.3644]], "relaxed_in": "r²SCAN", "starting_structure": "a measured one from the Crystallography Open Database"}, "values": {"sites": {"Ce": {"Vzz_1e21_V_per_m2": null}, "Ru": {"Vzz_1e21_V_per_m2": 4.71, "asymmetry": 0.0, "Vzz_axis": "along c", "isotope": "101Ru", "quadrupole_coupling_size_MHz": 52.3, "highest_NQR_line_MHz": 15.7}, "Si": {"Vzz_1e21_V_per_m2": 2.56, "asymmetry": 0.0}}}, "ground_state": {"method": "r²SCAN", "program": "dft", "energy_above_hull_meV_per_atom": 0, "magnetic_order": "ferromagnetic"}, "notes_on_the_results": {"notes": ["In 10²¹ V/m², Vzz comes out as −17.7 (asymmetry 0.00) at Ce. That isn't given as a value, since the f shell may be partly filled, and this calculation can't be relied on for which of its orbitals are filled.", "By Löwdin's projections, Ru's d orbitals hold 7.51 electrons, and dxy + dx²−y² − (dxz + dyz)/2 − dz² is −0.17, with z along the axis of Vzz. These counts move charge from anions to cations, so they compare only between sites with like neighbours, and to about 0.03 electron. A positive imbalance makes Vzz more positive, but uneven p orbitals, which aren't counted, often outweigh it.", "At Si, a coarser mesh of k-points may change the gradient by up to a quarter, or by 0.04 × 10²¹ V/m² where it is small."]}, "run_times": {"this_property": ["r²SCAN single point with electric field gradients (5 atoms, 4,800 k-points, spin-polarised): 73 s on 16 vCPUs (AMD EPYC).", "r²SCAN single point with electric field gradients (5 atoms, 2,025 k-points, spin-polarised): 2.0 min on 4 vCPUs (AMD EPYC).", "r²SCAN single point (5 atoms, 12×12×12 k-mesh, spin-polarised): 98 s on 4 vCPUs (AMD EPYC).", "Together these used 34 vCPU-minutes."]}}